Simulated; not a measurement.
{"property": "XPS core-level shifts at a defect", "host": "silicon", "formula": "Si", "space_group": "Fd-3m", "defect": "C on a site of Si next to an interstitial F", "symbol": "C_Si–F_i(-1)", "charge": -1, "series": ["Core-level shifts of C in silicon", "Core-level shifts of F in silicon", "Core-level shifts of the host's atoms around a guest on a site of Si next to an interstitial F in silicon"], "method": "Every value is calculated by DFT, and not measured, in the plane-wave PAW program VASP 6.6.1. The cell has 216 sites, on a lattice from r²SCAN in our DFT code, with one mean-value k-point, a cutoff of 410 eV and the PAW files C, F and Si_GW. The start is the lowest state of this charge in an earlier search of many sites, shapes and spins, in r²SCAN and HSE06. Its relaxation is in the meta-GGA r²SCAN, as a closed shell. That state's bonds, charges and core levels are used to choose at most three atoms, within 5.5 Å of the defect. On that structure, r²SCAN, the screened hybrid HSE06 and the GGA PBEsol give each one's binding energy as the difference of two total energies (ΔSCF), without and with a whole core hole. Its electron leaves the cell, the valence electrons relax, and the atoms and the other core electrons are held. The hole has no spin, and there is no spin–orbit coupling. Such an energy holds a constant of the PAW file, so only its shift is given, from a reference in the same supercell. Our own code aligns each cell with the perfect one by its far atoms' core levels, and takes out the potential of a charged defect's images, as Kumagai and Oba's point charges (Phys. Rev. B 89, 195205) in the crystal's calculated static permittivity. The warm-ups start from neutral atoms' density, which in a charged cell draws a harmless warning from VASP's mixer (BRMIX).", "definitions": "A positive shift is to a higher binding energy. It's that between two peaks of one sample, with one Fermi level, in the limit of few defects. A defect that moves the Fermi level also moves all the peaks together, which isn't counted. A charged defect's own potential is counted, with no screening by free carriers or by a nearby defect of the other sign. The initial-state part is from the Kohn–Sham core level in the ground state, and the screening part is the rest, which is negative where the electrons screen the hole better than at the reference. The final state is the one that an SCF with a closed shell reached, and there are no satellites, widths or intensities. Few atoms lie beside a dilute defect, so a shift doesn't show that its peak could be seen. A small v is a vacancy.", "lab_check": "This method missed its lab check, whose mark was a mean miss of 25%. On 36 shifts of a host's atom with one or two known bonds changed, r²SCAN's mean miss was 0.63 eV, or 56% of the measured shifts' mean size (59% in HSE06 and 52% in PBEsol). Of the 34 that were measured at 0.3 eV or more, it gave 33 the right sign and 1 almost no shift, but it gave the smaller shift of Si–H in silicon the wrong sign. All are lines of O, C, Si, Ge or As, so no metal's line was checked, and none was measured at a lone defect in a bulk crystal. They are of the same bond at a surface, at an interface or in a film, where its strain, screening and charge differ. Our shift was too large in 13 of the 14 where our defect was charged (mostly O–H), and too small in 15 of the 22 where it was neutral. On 6 shifts between two forms of a guest, mostly in heavily doped or implanted samples, r²SCAN's mean miss was 2.55 eV (89%), with every sign right. Most of that miss is from two shifts in SiO₂ between forms of opposite charge, which it made about 2.5 times too large.", "known_error": "In our tests in r²SCAN, a cell about twice as large moved 35 shifts at 16 charged defects by a mean 0.02 eV (1.5% of their mean size) and at most 0.08, and 12 shifts at 6 neutral ones by a mean 0.04 eV (6%) and at most 0.15, at a deep defect in silicon. A cutoff of 600 eV with harder PAW files for the light elements moved 20 shifts by a mean 0.01 eV (0.7%). Like atoms' core levels in the perfect cells differ by up to 0.04 eV, and mostly by under 0.01, so a shift of under 0.1 eV means little. Searching 61 defects again, with three times the random moves, found a lower state at 7 of their 183 stable charges (4%).", "notes": ["With one k-point, atoms that should be alike beside a deep defect in silicon can differ in their places and shifts, and the most shifted of them is the one given. ", "In our tests on a few gas molecules, the frozen core of this PAW file for Si made Si 2p shifts about 10% larger than all-electron ΔSCF's in PySCF with bonds to F or Cl, and about 20% with bonds to O."], "lines": [{"line": "C 1s", "atom": "C1", "which": "the defect's own C", "neighbours_in_r²SCAN": "4 Si at 1.97 to 2.07 Å and 1 F at 2.46 Å", "against": "the line of C_Si(0) in the same crystal", "shift_eV": {"r²SCAN": -0.72, "HSE06": -0.72, "PBEsol": -0.66}, "agreement_between_methods": "The three methods agree on the sign. They span 0.06 eV, or 9% of their mean size.", "parts_in_r²SCAN_eV": {"initial_state": -0.75, "screening": 0.03}, "alignment_and_images_included_in_r²SCAN_eV": -0.19, "reference_sites_in_r²SCAN": [{"neighbours": "4 Si at 2.01 to 2.02 Å"}]}, {"line": "F 1s", "atom": "F2", "which": "the defect's own F", "neighbours_in_r²SCAN": "2 Si at 1.89 to 2.01 Å", "against": "the line of F_i(+1) in the same crystal", "shift_eV": {"r²SCAN": -3.73, "HSE06": -3.82, "PBEsol": -3.44}, "agreement_between_methods": "The three methods agree on the sign. They span 0.38 eV, or 10% of their mean size.", "parts_in_r²SCAN_eV": {"initial_state": -3.08, "screening": -0.65}, "alignment_and_images_included_in_r²SCAN_eV": -0.46, "reference_sites_in_r²SCAN": [{"neighbours": "2 Si at 1.75 Å"}]}, {"line": "Si 2p", "atom": "Si3", "which": "the Si whose bonds the defect changes most, or one of several such, which is on or near a site of its own, 1.9 Å from the nearest part of the defect", "neighbours_in_r²SCAN": "1 F at 1.89 Å, 1 C at 2.07 Å and 3 Si at 2.42 to 2.46 Å", "against": "the line of Si in the perfect crystal", "shift_eV": {"r²SCAN": 0.62, "HSE06": 0.64, "PBEsol": 0.56}, "agreement_between_methods": "The three methods agree on the sign. They span 0.08 eV, or 13% of their mean size.", "parts_in_r²SCAN_eV": {"initial_state": 0.59, "screening": 0.03}, "alignment_and_images_included_in_r²SCAN_eV": -0.22, "reference_sites_in_r²SCAN": [{"neighbours": "4 Si at 2.36 Å"}]}], "structure_in_r²SCAN": {"shape": "One C lies on a 4-fold site of Si, with 4 Si at 1.97 to 2.07 Å and 1 F at 2.46 Å. One F lies between the sites, with 2 Si at 1.89 to 2.01 Å. Those two atoms are 2.46 Å apart.", "largest_force_eV_per_Å": 0.03, "triplet_above_the_closed_shell_at_this_structure_and_k_point_eV": 1.09, "nearest_and_most_shifted_atoms": {"columns": "atom, x, y and z (Å from the defect's middle), and initial-state shift (eV; C 1s, F 1s and Si 2p) from its own site in the perfect crystal, or for one of the defect's own atoms from its reference", "rows": ["C1 1.232 -0.016 0.017 -0.75", "F2 -1.232 0.016 -0.016 -3.08", "Si3 -0.114 1.093 -1.092 +0.59", "Si4 2.331 -1.169 -1.145 +0.29", "Si5 2.332 1.146 1.169 +0.29", "Si6 -0.071 -1.145 1.146 +0.50", "Si7 -2.933 -1.396 -1.386 -0.37", "Si8 -2.933 1.387 1.396 -0.37", "Si9 -1.529 -0.012 -2.722 -0.46", "Si10 -1.529 2.722 0.013 -0.46", "Si11 -1.522 -2.717 0.005 -0.40", "Si12 -1.522 -0.004 2.717 -0.40", "Si13 -4.274 -0.006 0.006 -0.31", "Si14 3.798 -0.015 2.667 -0.21", "Si15 3.798 -2.667 0.016 -0.21", "Si16 3.796 2.648 0.005 -0.22", "Si17 1.119 2.599 -2.598 -0.46", "Si18 1.138 -2.637 2.638 -0.44"]}, "references": {"C_Si(0)": "One C lies on a 4-fold site of Si, with 4 Si at 2.01 to 2.02 Å.", "F_i(+1)": "One F lies between the sites, with 2 Si at 1.75 Å. Of the host's other atoms, these have drawn apart: Si–Si from 2.36 to 3.50 Å."}, "primitive_cell_Å": ["0.0000 2.7221 -2.7221", "-2.7221 -2.7221 0.0000", "0.0000 2.7221 2.7221"], "supercell_matrix": [[-3, -6, -3], [-3, 0, 3], [-3, 0, -3]], "nearest_image_Å": 16.3}, "run_times": ["r²SCAN relaxation in VASP, with core levels and a triplet's single point, 2 runs (217 atoms): 1,629 to 1,943 s each on 16 vCPUs (AMD EPYC).", "r²SCAN relaxation of the perfect cell in VASP, with core levels and Bader charges (216 atoms): 645 s on 16 vCPUs (AMD EPYC).", "r²SCAN relaxation in VASP, with core levels, a triplet's single point and Bader charges (216 atoms): 1,351 s on 16 vCPUs (AMD EPYC).", "r²SCAN single point in VASP, and its Bader charges in critic2 (216 atoms): 600 s on 16 vCPUs (AMD EPYC).", "r²SCAN single points without a core hole and with each, in VASP, from a semilocal warm-up, 4 runs (216 to 217 atoms): 562 to 3,639 s each on 16 vCPUs (AMD EPYC, Intel Xeon).", "HSE06 single point without a core hole, in VASP, from a semilocal warm-up, 4 runs (216 to 217 atoms): 1,360 to 2,605 s each on 16 vCPUs (AMD EPYC).", "HSE06 single point with a core hole, in VASP, from a semilocal warm-up, 6 runs (216 to 217 atoms): 1,222 to 2,372 s each on 16 vCPUs (AMD EPYC).", "PBEsol single points without a core hole and with each, in VASP, from a semilocal warm-up, 4 runs (216 to 217 atoms): 415 to 1,334 s each on 16 vCPUs (AMD EPYC).", "PBEsol single point without a core hole, in VASP, from a semilocal warm-up (216 atoms): 205 s on 16 vCPUs (AMD EPYC)."]}